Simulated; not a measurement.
{"formula": "CuCrHfS4", "space_group": "Imma", "property": "spontaneous polarisation and its reversal", "method": {"name": "the symmetry of the structure as r²SCAN relaxed it, within 0.03 Å", "program": "dft", "known_error": "A shallow polar well can be lost in this method, as that of SbSI, a real ferroelectric, was in our tests."}, "notes": ["The values leave out spin–orbit coupling.", "The remaining notes are on the crystal's structure and ground state.", "r²SCAN can choose the wrong magnetic order, or give one to a crystal that really has none."], "caution": "The crystal's structure or ground state is in some doubt; see the notes after the results.", "values": {"spontaneous_polarisation_μC_per_cm2": 0}, "structure": {"cell": {"a": 7.184, "b": 7.208, "c": 10.077}, "sites": [["Cu", "4e", 0, 0.25, 0.6302], ["Cr", "4c", 0.25, 0.25, 0.25], ["Hf", "4a", 0, 0, 0], ["S", "8h", 0, 0.0201, 0.2507], ["S", "8i", 0.2473, 0.25, 0.0075]], "relaxed_in": "r²SCAN", "starting_structure": "a calculated one from the Materials Project"}, "ground_state": {"method": "r²SCAN", "program": "dft", "energy_above_hull_meV_per_atom": 0, "magnetic_order": "antiferromagnetic"}, "notes_on_the_results": {"notes": ["The polar starting structure relaxes into one that isn't polar, and so has nothing to reverse.", "The remaining notes are on the crystal's structure and ground state.", "The crystal's relaxation began in space group Ima2 with 14 atoms in the primitive cell, and ended within 0.03 Å of the higher symmetry of space group Imma.", "Without a U, the gap in r²SCAN of a compound with moments on an open d shell can be several times too narrow."]}}